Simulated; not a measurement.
{"formula": "Cu6TaNbSe8", "space_group": "F-43m", "property": "point defect", "of": {"defect": "W on Nb's site"}, "method": {"name": "HSE06 supercell at one k-point, with the atoms held where r²SCAN left them after a search in PBEsol, and corrected for its size", "program": "VASP 6.6.1, with our DFT code for the band gap and the permittivities, and pydefect 0.10.1 for the correction"}, "notes": ["Charges from +1 to −1 were calculated, in a supercell of 64 atoms whose images lie 11.3 Å apart. There, at one mean-value k-point, away from Γ, VASP relaxed eleven defect structures with PBEsol, and then, with r²SCAN, the best at each charge that the defect held. A relaxation stops, often at its first step in the second functional, once it is predicted to gain under 4 meV more in the first or 8 meV in the second, and that gain is counted. One that runs out of steps may have up to 50 meV left. The size correction (after Kumagai and Oba) uses a static permittivity of 7.0.", "Where W has a partly filled d or f shell, its levels are less sure, since its structures and spins come from semilocal functionals, and a hybrid too can misplace such a shell.", "Only the nearest neighbours are listed, so longer bonds may be left out.", "Spin–orbit coupling is left out, though it is strong in the 5d shell of W, so any level or spin that involves that shell is less sure.", "The remaining notes are on the crystal's structure and ground state.", "r²SCAN puts Cu's and Ag's filled d levels too high, so such a compound's gap is typically 0.6 to 1.1 eV too narrow, and can close."], "structure": {"cell": {"a": 11.33}, "sites": [["Cu", "24f", 0.2503, 0, 0], ["Ta", "4a", 0, 0, 0], ["Nb", "4b", 0.5, 0.5, 0.5], ["Se", "16e", 0.1245, 0.1245, 0.1245], ["Se", "16e", 0.6247, 0.6247, 0.6247]], "relaxed_in": "r²SCAN", "starting_structure": "a calculated one from the Materials Project"}, "values": {"host_band_gap_eV": 2.3, "stable_charges": [1, 0], "further_charges_may_be_stable": true, "transition_levels": [{"charges": "+1/0", "above_valence_band_eV": 1.39, "below_conduction_band_eV": 0.91}]}, "ground_state": {"method": "r²SCAN", "program": "our DFT code", "energy_above_hull_meV_per_atom": 0, "magnetic_order": "none"}, "notes_on_the_results": {"notes": ["VASP then ran HSE06 on four of the defect's structures and on the perfect cell, with the atoms held. Those are the states that were stable in r²SCAN or might become so, with any other spin that lay lowest in PBEsol but that neither of the two could hold, and the hybrid hasn't tested any other charge. The valence-band top is the perfect cell's highest level, moved by r²SCAN's step from its k-point to the true top, and the gap of 2.3 eV is HSE06's by our DFT code. These values leave out spin–orbit coupling, which narrows the ground state's gap by 0.02 eV.", "As the Fermi level rises through the gap, the defect's charge goes from +1 to 0. (+1/0) lies 1.39 eV above the valence-band top and 0.91 eV below the conduction-band bottom. No negative state was found to be stable in the gap (but no starting structure put a second electron into the first one's distortion).", "Counting from the valence-band top, the study from r²SCAN's energies, in the same gap, has (+1/0) at 1.37 eV. That study's energy at a charge of 0 isn't plain r²SCAN's, whose self-interaction tends to spread a carrier. The trapped electron's energy is taken from its orbital, as calculated in the same structure without that carrier. Not all of that study's levels are settled.", "At a charge of +1, it has 4 Se at 2.40 Å and 6 Cu at 2.82 Å, where Nb had 4 Se at 2.45 Å and 6 Cu at 2.83 Å. At a charge of 0, with one unpaired electron and 72% of the atoms' spin on one W, it has 4 Se at 2.41 Å and 6 Cu at 2.81 to 2.84 Å, where Nb had 4 Se at 2.45 Å and 6 Cu at 2.83 Å.", "With self-interaction taken out, the study in r²SCAN traps an electron 0.93 eV from the conduction-band bottom, at a charge of 0. Methods can differ by half an eV or more on such a carrier, even on one structure."], "on_the_method": {"known_error": "Twenty donors' levels were 0.13 eV from measured ones on average, but the eight deeper than 0.1 eV were 0.3 off and the worst 1.2."}}, "run_times": {"this_property": ["Our DFT code, r²SCAN single point (16 atoms, 3×3×3 k-mesh): 14 s on 4 vCPUs (AMD EPYC).", "Our DFT code, HSE06 single point with band energies (16 atoms, 3×3×3 k-mesh, bands at 1 k-point): 56 s on 16 vCPUs (AMD EPYC).", "Our DFT code, r²SCAN single point with band energies (16 atoms, 4×4×4 k-mesh, bands at 4 k-points): 25 s on 4 vCPUs (AMD EPYC).", "Our DFT code, r²SCAN DFPT Γ-point phonons, permittivity and Born charges with their ground state (16 atoms, 4×4×4 k-mesh, further k-points of its own for the field's response): 63 s on 16 vCPUs (AMD EPYC).", "pydefect, finite-size charge corrections, 18 runs: 2 to 3 s each on 4 vCPUs, summing to 45 s.", "Its runs, timed or not, include those on the perfect crystal, and the semilocal search for the defect's structures."]}}